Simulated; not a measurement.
{"series": "addition to dangling bonds, as the reaction changes (crystal: Si; face: (110); cover of the other sites: H; at two top atoms that face each other across a trough (bare Si and bare Si))", "what_changes": "the reaction", "about": "These values are gathered from the members' own records, and the series may have further members that aren't given here. A pair of members is compared in the methods that have both. The methods disagree on it if two put it in opposite orders, each by more than any stated margin, and it's otherwise too close to tell if one is within that margin. Signs are counted likewise. A percentage is null where the mean size is within the margin. Agreement between methods doesn't show that they're right.", "quantities": [{"quantity": "the barrier from the lowest earlier minimum on the surface to the saddle, in eV", "methods_and_checks": ["Plane-wave PAW DFT on slabs in the DFT code, with no zero-point terms. A learned potential proposed the structures, r²SCAN+rVV10 converged them, and any other method is a single point on those. This sort of step missed our check against measurements. Against the measured activation energy of acetylene's sticking on Si(001), with zero-point terms added and the lowest of our mechanisms, r²SCAN+rVV10 was 0.50 eV too low (311% of its size). On the same structures the error was 0.48 eV (302%) in HSE06-D3(BJ), 0.41 eV (255%) in rev-vdW-DF2, 0.01 eV (6%) in RPBE. An apparent activation energy of sticking is only a rough measure of the saddle's energy from the gas. RPBE has no dispersion term, so can put a state that dispersion binds, as it does a large adsorbed molecule, far too high. The methods' agreement is therefore also counted without it."], "members": [{"member": "C₂H₂(g) → C₂H₂*", "r²SCAN+rVV10": 0.06, "HSE06-D3(BJ)": 0.08, "rev-vdW-DF2": 0.05, "RPBE": 0.13}, {"member": "C₂H₄(g) → C₂H₄*", "note": "Its own record lists a doubt. Its barrier counts from a state that already has one of the new bonds, so its saddle is only the later part's. Its saddle is very loose, or another motion's.", "r²SCAN+rVV10": 0.37, "HSE06-D3(BJ)": 0.35, "rev-vdW-DF2": 0.35, "RPBE": 0.46}], "agreement": {"margin": 0.03, "all methods but RPBE": {"on_each_member's_sign": {"agree": 2, "disagree": 0}, "on_each_pair's_order": {"agree": 1, "disagree": 0}}, "all methods": {"on_each_member's_sign": {"agree": 2, "disagree": 0}, "on_each_pair's_order": {"agree": 1, "disagree": 0}}, "HSE06-D3(BJ) against r²SCAN+rVV10": {"on_each_member's_sign": {"agree": 2, "disagree": 0}, "on_each_pair's_order": {"agree": 1, "disagree": 0}, "mean_difference": 0.0, "mean_absolute_difference_as_percent_of_the_mean_size": 9.3, "mean_absolute_difference_in_changes_between_members_as_percent_of_their_mean_size": 12.9}, "rev-vdW-DF2 against r²SCAN+rVV10": {"on_each_member's_sign": {"agree": 2, "disagree": 0}, "on_each_pair's_order": {"agree": 1, "disagree": 0}, "mean_difference": -0.015, "mean_absolute_difference_as_percent_of_the_mean_size": 7.0, "mean_absolute_difference_in_changes_between_members_as_percent_of_their_mean_size": 3.2}, "RPBE against r²SCAN+rVV10": {"on_each_member's_sign": {"agree": 2, "disagree": 0}, "on_each_pair's_order": {"agree": 1, "disagree": 0}, "mean_difference": 0.08, "mean_absolute_difference_as_percent_of_the_mean_size": 37.2, "mean_absolute_difference_in_changes_between_members_as_percent_of_their_mean_size": 6.5}}}, {"quantity": "the largest rise on the whole way from the reactants to the products, any desorption included, in eV", "methods_and_checks": ["Plane-wave PAW DFT on slabs in the DFT code, with no zero-point terms. A learned potential proposed the structures, r²SCAN+rVV10 converged them, and any other method is a single point on those. This sort of step missed our check against measurements. Against the measured activation energy of acetylene's sticking on Si(001), with zero-point terms added and the lowest of our mechanisms, r²SCAN+rVV10 was 0.50 eV too low (311% of its size). On the same structures the error was 0.48 eV (302%) in HSE06-D3(BJ), 0.41 eV (255%) in rev-vdW-DF2, 0.01 eV (6%) in RPBE. An apparent activation energy of sticking is only a rough measure of the saddle's energy from the gas. RPBE has no dispersion term, so can put a state that dispersion binds, as it does a large adsorbed molecule, far too high. The methods' agreement is therefore also counted without it."], "members": [{"member": "C₂H₂(g) → C₂H₂*", "r²SCAN+rVV10": 0.06, "HSE06-D3(BJ)": 0.08, "rev-vdW-DF2": 0.05, "RPBE": 0.21}, {"member": "C₂H₄(g) → C₂H₄*", "note": "Its own record lists a doubt. Its barrier counts from a state that already has one of the new bonds, so its saddle is only the later part's. Its saddle is very loose, or another motion's.", "r²SCAN+rVV10": 0.37, "HSE06-D3(BJ)": 0.35, "rev-vdW-DF2": 0.35, "RPBE": 0.46}], "agreement": {"margin": 0.03, "all methods but RPBE": {"on_each_member's_sign": {"agree": 2, "disagree": 0}, "on_each_pair's_order": {"agree": 1, "disagree": 0}}, "all methods": {"on_each_member's_sign": {"agree": 2, "disagree": 0}, "on_each_pair's_order": {"agree": 1, "disagree": 0}}, "HSE06-D3(BJ) against r²SCAN+rVV10": {"on_each_member's_sign": {"agree": 2, "disagree": 0}, "on_each_pair's_order": {"agree": 1, "disagree": 0}, "mean_difference": 0.0, "mean_absolute_difference_as_percent_of_the_mean_size": 9.3, "mean_absolute_difference_in_changes_between_members_as_percent_of_their_mean_size": 12.9}, "rev-vdW-DF2 against r²SCAN+rVV10": {"on_each_member's_sign": {"agree": 2, "disagree": 0}, "on_each_pair's_order": {"agree": 1, "disagree": 0}, "mean_difference": -0.015, "mean_absolute_difference_as_percent_of_the_mean_size": 7.0, "mean_absolute_difference_in_changes_between_members_as_percent_of_their_mean_size": 3.2}, "RPBE against r²SCAN+rVV10": {"on_each_member's_sign": {"agree": 2, "disagree": 0}, "on_each_pair's_order": {"agree": 1, "disagree": 0}, "mean_difference": 0.12, "mean_absolute_difference_as_percent_of_the_mean_size": 55.8, "mean_absolute_difference_in_changes_between_members_as_percent_of_their_mean_size": 19.4}}}, {"quantity": "the saddle's energy from the gas, in eV", "methods_and_checks": ["Plane-wave PAW DFT on slabs in the DFT code, with no zero-point terms. A learned potential proposed the structures, r²SCAN+rVV10 converged them, and any other method is a single point on those. This sort of step missed our check against measurements. Against the measured activation energy of acetylene's sticking on Si(001), with zero-point terms added and the lowest of our mechanisms, r²SCAN+rVV10 was 0.50 eV too low (311% of its size). On the same structures the error was 0.48 eV (302%) in HSE06-D3(BJ), 0.41 eV (255%) in rev-vdW-DF2, 0.01 eV (6%) in RPBE. An apparent activation energy of sticking is only a rough measure of the saddle's energy from the gas. RPBE has no dispersion term, so can put a state that dispersion binds, as it does a large adsorbed molecule, far too high. The methods' agreement is therefore also counted without it."], "members": [{"member": "C₂H₂(g) → C₂H₂*", "r²SCAN+rVV10": -0.09, "HSE06-D3(BJ)": -0.13, "rev-vdW-DF2": -0.11, "RPBE": 0.21}, {"member": "C₂H₄(g) → C₂H₄*", "note": "Its own record lists a doubt. Its barrier counts from a state that already has one of the new bonds, so its saddle is only the later part's. Its saddle is very loose, or another motion's.", "r²SCAN+rVV10": -0.37, "HSE06-D3(BJ)": -0.38, "rev-vdW-DF2": -0.18, "RPBE": 0.38}], "agreement": {"margin": 0.03, "all methods but RPBE": {"on_each_member's_sign": {"agree": 2, "disagree": 0}, "on_each_pair's_order": {"agree": 1, "disagree": 0}}, "all methods": {"on_each_member's_sign": {"agree": 0, "disagree": 2}, "on_each_pair's_order": {"agree": 0, "disagree": 1}}, "HSE06-D3(BJ) against r²SCAN+rVV10": {"on_each_member's_sign": {"agree": 2, "disagree": 0}, "on_each_pair's_order": {"agree": 1, "disagree": 0}, "mean_difference": -0.025, "mean_absolute_difference_as_percent_of_the_mean_size": 10.9, "mean_absolute_difference_in_changes_between_members_as_percent_of_their_mean_size": 10.7}, "rev-vdW-DF2 against r²SCAN+rVV10": {"on_each_member's_sign": {"agree": 2, "disagree": 0}, "on_each_pair's_order": {"agree": 1, "disagree": 0}, "mean_difference": 0.085, "mean_absolute_difference_as_percent_of_the_mean_size": 45.7, "mean_absolute_difference_in_changes_between_members_as_percent_of_their_mean_size": 75.0}, "RPBE against r²SCAN+rVV10": {"on_each_member's_sign": {"agree": 0, "disagree": 2}, "on_each_pair's_order": {"agree": 0, "disagree": 1}, "mean_difference": 0.525, "mean_absolute_difference_as_percent_of_the_mean_size": 228.3, "mean_absolute_difference_in_changes_between_members_as_percent_of_their_mean_size": 160.7}}}, {"quantity": "the reaction energy, in eV"}]}